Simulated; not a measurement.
{"formula": "Tl2AuSbBr6", "space_group": "P1", "property": "electric field gradients and quadrupole couplings", "method": {"name": "r²SCAN+rVV10", "program": "dft", "known_error": "These runs use's own PAW data, which differ from the ground state's."}, "notes": ["The gradients are for atoms at rest. Vzz is the tensor's principal value of largest size. A coupling is the size of eQVzz/h, for the isotope's tabulated quadrupole moment Q (Stone, IAEA, INDC(NDS)-0833, 2021). A site's number counts its element's sites in the structure's order.", "Spin–orbit coupling is left out, which can move the gradients at and beside Tl, Au and Sb. In our tests it moved some heavy elements' by next to nothing, and Bi's in Bi₂Se₃ by over half.", "We haven't compared a gradient at Tl1 and Tl2 with measurement, so the known error doesn't cover it.", "The remaining notes are on the crystal's structure and ground state.", "In our tests on compounds of Rh, Ir, Pd, Pt or Au with oxygen or a halogen, the gap in r²SCAN+rVV10 was typically 30 to 50% narrower than HSE06's, which may itself be too wide.", "With spin–orbit coupling a gap in r²SCAN+rVV10 is usually too narrow, so it needn't be nearer the real one than the gap without."], "caution": "Some of these results are doubtful; see the notes after them.", "values": {"sites": {"Tl1": {"Vzz_1e21_V_per_m2": 9.48, "asymmetry": 0.63}, "Tl2": {"Vzz_1e21_V_per_m2": 6.3, "asymmetry": 0.41}, "Au": {"Vzz_1e21_V_per_m2": -34.1, "asymmetry": 0.21, "Vzz_axis": "towards a neighbouring Br", "isotope": "197Au", "quadrupole_coupling_size_MHz": 450, "highest_NQR_line_MHz": 227}, "Sb": {"Vzz_1e21_V_per_m2": 1.68, "asymmetry": 0.84, "isotope": "121Sb", "quadrupole_coupling_size_MHz": 22.0, "highest_NQR_line_MHz": 5.98}, "Br1": {"Vzz_1e21_V_per_m2": 36.3, "asymmetry": 0.53, "isotope": "79Br", "quadrupole_coupling_size_MHz": 271, "highest_NQR_line_MHz": 142}, "Br2": {"Vzz_1e21_V_per_m2": 29.7, "asymmetry": 0.13, "isotope": "79Br", "quadrupole_coupling_size_MHz": 222, "highest_NQR_line_MHz": 111}, "Br3": {"Vzz_1e21_V_per_m2": 20.8, "asymmetry": 0.29, "isotope": "79Br", "quadrupole_coupling_size_MHz": 155, "highest_NQR_line_MHz": 78.5}, "Br4": {"Vzz_1e21_V_per_m2": 29.9, "asymmetry": 0.07, "isotope": "79Br", "quadrupole_coupling_size_MHz": 223, "highest_NQR_line_MHz": 112}, "Br5": {"Vzz_1e21_V_per_m2": 32.5, "asymmetry": 0.38, "isotope": "79Br", "quadrupole_coupling_size_MHz": 243, "highest_NQR_line_MHz": 124}, "Br6": {"Vzz_1e21_V_per_m2": 18.4, "asymmetry": 0.12, "isotope": "79Br", "quadrupole_coupling_size_MHz": 137, "highest_NQR_line_MHz": 68.9}}}, "structure": {"cell": {"a": 7.699, "b": 7.797, "c": 7.794, "alpha": 94.93, "beta": 116.72, "gamma": 120.51}, "sites": [["Tl", "1a", 0, 0, 0], ["Tl", "1a", 0.0387, 0.6407, 0.5052], ["Au", "1a", 0.3134, 0.1243, 0.8027], ["Sb", "1a", 0.4879, 0.8208, 0.2533], ["Br", "1a", 0.017, 0.1781, 0.588], ["Br", "1a", 0.0163, 0.573, 0.9258], ["Br", "1a", 0.4125, 0.0729, 0.4403], ["Br", "1a", 0.4393, 0.5838, 0.4782], ["Br", "1a", 0.6472, 0.1215, 0.0435], ["Br", "1a", 0.6377, 0.6262, 0.0942]], "relaxed_in": "r²SCAN+rVV10", "starting_structure": "a calculated one from the Alexandria database"}, "ground_state": {"method": "r²SCAN+rVV10", "program": "dft", "energy_above_hull_meV_per_atom": 50, "magnetic_order": "none"}, "notes_on_the_results": {"notes": ["By Löwdin's projections in the DFT code, Au's d orbitals hold 9.69 electrons, and dxy + dx²−y² − (dxz + dyz)/2 − dz² is +0.20, with z along the axis of Vzz. These counts move charge from anions to cations, so they compare only between sites with like neighbours, and to about 0.03 electron. A positive imbalance makes Vzz more positive, but uneven p orbitals, which aren't counted, often outweigh it.", "The gradient at Au is less sure than the known error says. Those of linear gold(I) were 11 to 38% too small, and those of square-planar gold(III) up to 1.9 mm/s off, most of all where the measured one is near zero.", "Where the asymmetry is near 1, Vzz's sign and axis say little.", "The remaining notes are on the crystal's structure and ground state.", "The crystal's relaxation moved far from the starting structure.", "The crystal's strongest bonds, judged by their lengths, formed layers before its relaxation, and now form a three-dimensional network."]}, "run_times": {"this_property": ["r²SCAN+rVV10 single point with electric field gradients (10 atoms, 5×5×5 k-mesh): 71 s on 4 vCPUs (Intel Xeon).", "r²SCAN+rVV10 single point (10 atoms, 5×5×5 k-mesh): 33 s on 16 vCPUs (Intel Xeon).", "Together these used 14 vCPU-minutes."]}}